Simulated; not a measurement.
{"formula": "La6CN3F2", "space_group": "C2/m", "property": "optical response and colour of a metal", "method": {"name": "r²SCAN", "program": "dft", "known_error": "In our tests on 21 metals, its reflectance near 633 nm missed the measured one by 4 percentage points in the median, but by 19 to 28 in copper, TiN and AuAl₂, and in an earlier test by 38 in VN."}, "notes": ["The spectrum is that of independent particles, without local fields or spin–orbit coupling. The free electrons' damping isn't calculated, but taken as 0.1 eV. The transitions between bands are smeared by 0.1 eV, and their lifetimes, which would smooth peaks and dips, are left out.", "A reflectance is a flat surface's at normal incidence, and the colour is that of its mirror reflection in daylight. They and ε are means over polarisations. The film is free-standing and has that mean ε, and the sunlight is AM1.5G. The sphere is far smaller than the wavelength, and a value for a range is a mean over photon energy. The dip is the lowest clear local minimum from 390 to 750 nm, and its place is only rough.", "r²SCAN misplaces the f levels of La, so the transitions from or to them are unreliable.", "The lowest plasmon is taken as the first energy at which ε₁ rises through zero with an ε₂ under 2, or under 5 if that zero is sharp. The strongest peak of energy loss can lie far higher. Over 8 eV ε₁ often grazes zero, so the plasmon can be many eV wide, and another zero could have counted. Its energy hasn't been tested against measurement."], "structure": {"cell": {"a": 6.47, "b": 11.249, "c": 6.564, "beta": 109.51}, "sites": [["La", "4i", 0.2368, 0, 0.7387], ["La", "8j", 0.249, 0.1604, 0.2688], ["C", "2a", 0, 0, 0], ["N", "2d", 0, 0.5, 0.5], ["N", "4h", 0, 0.1584, 0.5], ["F", "4g", 0, 0.331, 0]], "relaxed_in": "r²SCAN", "starting_structure": "a calculated one from the Alexandria database"}, "values": {"unscreened_plasma_energy_of_free_electrons_eV": 3.88, "least_unscreened_plasma_energy_over_polarisations_eV": 3.73, "polarisation_of_plasmon_and_onset": "none, as they are those of the mean ε", "lowest_plasmon_eV": 11.76, "interband_onset_eV": null, "reflectance_percent": {"450 nm": 13, "550 nm": 17, "633 nm": 24, "650 nm": 27}, "permittivity_at_633_nm": {"ε1": 0.16, "ε2": 3.3}, "dip_in_reflectance": {"wavelength_nm": 480, "reflectance_percent": 12}, "interband_ε2": {"0.5 eV": 27, "0.75 eV": 17, "1 eV": 7.5, "1.25 eV": 4.2, "1.5 eV": 3.9, "2 eV": 3.0, "3 eV": 2.5, "5 eV": 5.8}, "colour_CIELAB": {"L*": 49, "a*": 8, "b*": 10, "C*": 13}, "sunlight_absorbed_by_an_opaque_piece_percent": 56, "daylight_through_a_10_nm_film_percent": 73, "width_of_hyperbolic_range_eV": 0.0, "absorption_of_a_small_sphere_in_water_um2_per_um3": {"400 to 700 nm": 19, "700 to 1350 nm": 22}, "mean_interband_ε2_from_800_to_2500_nm": 11}, "ground_state": {"method": "r²SCAN", "program": "dft", "energy_above_hull_meV_per_atom": 25, "magnetic_order": "none"}, "notes_on_the_results": {"notes": ["The free electrons' plasma energy is 3.88 eV (4.0 at 9° from a, 3.9 along b and 3.7 nearly perpendicular to the ab plane). The mean ε₁ first rises through zero at 1.94 eV, but with an ε₂ of 3.3 that is too damped to count as a plasmon. With such a loss a zero counts only if its width is under a fifth of its energy, and this one's width is 0.87 eV. The lowest zero that is sharp, or has little loss, is the plasmon at 11.76 eV.", "Up to 8 eV, the mean ε₂ of the transitions between bands has a local peak of 8.6 at 5.3 eV. It is already over 1 at 0.3 eV, the lowest energy that is looked at, so no onset is given. A clear window, in which it stays under 1 just above the plasmon, is looked for only where the plasmon lies under 5 eV.", "At 633 nm, by axis, ε is −0.33 + 3.5i perpendicular to the ab plane, 0.14 + 3.0i along b and 0.66 + 3.3i along a. Depending on the polarisation, the reflectance runs from 21 to 28%, a contrast of 7 points.", "Between 0.5 and 5 eV, a small sphere of it in water absorbs with its most prominent peak at 1.53 eV, where its cross-section for each volume is 38 μm² per μm³ and ε is −2.8 + 3.9i for the polarisation that absorbs most. The sphere's plasmon needs ε₁ near −3.5 and a small ε₂.", "From 1.88 eV to 2.01 eV, ε₁ is negative for one polarisation and positive for another. But to count as hyperbolic it has to be larger in size than ε₂ in both, and no such range is 0.05 eV wide. Within that stretch it comes nearest at 1.94 eV, where ε is −0.46 + 3.5i perpendicular to the ab plane and 0.51 + 3.3i along a."]}, "run_times": {"this_property": ["r²SCAN single point with independent-particle optics (12 atoms, 288 k-points, 189 bands, k·p interpolation between the k-points): 87 s on 16 vCPUs (AMD EPYC)."]}}